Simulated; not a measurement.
{"formula": "Tl2MgCoF6", "space_group": "Fm-3m", "property": "orbital make-up of the electronic states", "method": {"name": "r²SCAN+U (U = 2.3 eV on Co), with Löwdin's projections of the states", "program": "our DFT code", "known_error": "In our tests on eleven compounds of Cr to Ni, VASP's U, which acts on other orbitals than our DFT code's, gave the d states 1 to 9 points more of the valence edge, in one made the lowest empty state another band's, and moved the d states' centre up by up to 0.4 eV and the anion's p down by up to 0.6 in the five where those were compared, while another choice of orbitals often changes a share by 10 to 60% of itself."}, "notes": ["Our DFT code projects the states on free atoms' orbitals, made orthogonal by Löwdin's method, and our own script averages over energy, so counts and shares are approximate.", "A shell's centre is the mean energy of the middle 80% of its filled states, over all its element's atoms, and its marks are the means around their 10% and 90% points. Its count includes its share of the bonds, so a formally empty shell has one too.", "What a shell has below the lowest energy that is counted, as in the 2s bands of N, O and F, is left out, so its count can be short.", "Energies are from the valence-band top, and states are counted down to −12 eV, or −17 for Tl 6s. A shell may have gaps between its marks, so its centre is a mean and needn't be a level. Weight in a distant band can pull a mark far out, and the centre too.", "The U lowers the filled states of the shell that it acts on and raises the empty ones, so these figures depend on its size.", "The shares of the highest filled and the lowest empty state are means over any states that are degenerate with them. Those within 0.3 eV can differ, since a flatter band nearby can outweigh that state.", "The rest of the states lies in shells that aren't named, such as most elements' outer s, or in no orbital, as between the atoms. Most metals' empty p shells aren't projected on, so their neighbours' counts and shares take in part of that weight.", "These states are calculated without spin–orbit coupling, which would split Tl 6p.", "The remaining notes are on the crystal's structure and ground state.", "In our tests on five chlorides and bromides, the gap in r²SCAN with a U was up to 1.5 eV too narrow. We have tested no fluoride, whose gap may be several eV too narrow.", "r²SCAN+U can choose the wrong magnetic order, or give one to a crystal that really has none.", "With a U, an order of the d orbitals can distort a crystal far more than it really does."], "caution": "The crystal's structure or ground state is in some doubt; see the notes after the results.", "structure": {"cell": {"a": 8.216}, "sites": [["Tl", "8c", 0.25, 0.25, 0.25], ["Mg", "4a", 0, 0, 0], ["Co", "4b", 0.5, 0.5, 0.5], ["F", "24e", 0.2467, 0, 0]], "relaxed_in": "r²SCAN+U (U = 2.3 eV on Co)", "starting_structure": "a calculated one from the Alexandria database"}, "values": {"filled_shells": {"Tl 6s": {"electrons_per_atom": 1.9, "centre_eV": -2.02, "lower_mark_eV": -5.2, "upper_mark_eV": -0.3}, "Tl 6p": {"electrons_per_atom": 0.5, "centre_eV": -3.73, "lower_mark_eV": -4.9, "upper_mark_eV": -1.8}, "Co 3d": {"electrons_per_atom": 7.1, "centre_eV": -2.24, "lower_mark_eV": -5.2, "upper_mark_eV": -0.1}, "F 2p": {"electrons_per_atom": 5.7, "centre_eV": -3.41, "lower_mark_eV": -5.1, "upper_mark_eV": -1.8}}, "shares_within_0.3_eV_of_the_valence_band_top_percent": {"Co 3d": 57, "F 2p": 25, "Tl 6s": 18}, "shares_within_0.3_eV_of_the_conduction_band_bottom_percent": {"Co 3d": 96, "F 2p": 3, "Tl 6p": 1, "the rest": 1}, "shares_of_the_highest_filled_state_percent": {"Co 3d": 36, "Tl 6s": 32, "F 2p": 32, "the rest": 1}, "shares_of_the_lowest_empty_state_percent": {"Co 3d": 95, "F 2p": 3, "Tl 6p": 2, "the rest": 1}}, "ground_state": {"method": "r²SCAN+U", "program": "our DFT code", "energy_above_hull_meV_per_atom": 1, "magnetic_order": "antiferromagnetic"}, "notes_on_the_results": {"notes": ["The remaining notes are on the crystal's structure and ground state.", "The crystal's relaxation began in space group I4/mmm with 10 atoms in the primitive cell, and ended within 0.03 Å of the higher symmetry of space group Fm-3m.", "The electrons with a U may settle in several states, and this is the lowest that a search found in this cell."]}, "run_times": {"this_property": ["Our DFT code, r²SCAN+U single point with density of states (20 atoms, 75 k-points, 700-point k-mesh for the density of states, spin-polarised): 91 s on 16 vCPUs (Intel Xeon)."]}}